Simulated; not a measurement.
{"formula": "LiSrInF6", "space_group": "P312", "property": "spin–orbit splittings at the band edges", "method": {"name": "r²SCAN with spin–orbit coupling", "program": "dft", "known_error": "In our tests on 11 semiconductors with no atom heavier than tellurium, r²SCAN's split-off energies were typically 5% under the measured ones (in Carrier and Wei, arXiv:cond-mat/0403409), while its gaps are usually too narrow, and its spin splittings have had only one test against measurement (Sakano et al., arXiv:1205.3005)."}, "notes": ["The bands, and so the gap, were made self-consistent with spin–orbit coupling, with no atom moved.", "Coordinates of k are in the reciprocal axes of the conventional cell.", "The remaining notes are on the crystal's structure and ground state.", "The gap of a halide in r²SCAN is typically 25 to 35% too narrow, by our tests."], "structure": {"cell": {"a": 5.341, "c": 5.288}, "sites": [["Li", "1a", 0, 0, 0], ["Sr", "1d", "1/3", "2/3", 0.5], ["In", "1e", "2/3", "1/3", 0], ["F", "6l", 0.3287, 0.0248, 0.2166]], "relaxed_in": "r²SCAN", "starting_structure": "a calculated one from the Alexandria database"}, "values": {"r²SCAN_gap_without_the_coupling_eV": 6.45, "r²SCAN_gap_with_the_coupling_eV": 6.45, "valence_top_at": "near k = (0.17, 0.17, 0)", "conduction_bottom_at": "Γ", "valence_spin_splitting_meV": 6, "conduction_spin_splitting_meV": 0, "conduction_spin_splitting_coefficient_α_eV_Å": "under 0.05"}, "ground_state": {"method": "r²SCAN", "program": "dft", "energy_above_hull_meV_per_atom": 34, "magnetic_order": "none"}, "notes_on_the_results": {"notes": ["Without the coupling, neither edge is a threefold level that lies clear of the other bands, so no split-off energy is given.", "Spins at the valence edge: the band's two branches lie 6.5 meV apart. The edge is a valley away from the k-points at which time reversal makes them meet, so it has no linear coefficient. Of such points the band comes nearest to the edge at A, 30 meV lower, near which its branches part by 2αk, with α of 0.08 eV Å along [0 0 1] and next to nothing across it.", "Spins at the conduction edge: the band's two branches lie within 1 meV of each other. Near Γ they have no splitting that is linear in k, or one with a coefficient under 0.05 eV Å."]}, "run_times": {"this_property": ["r²SCAN+SOC single point with band energies (9 atoms, 81 k-points, with a search for the band edges over many further k-points): 11 s on 16 vCPUs (AMD EPYC)."]}}